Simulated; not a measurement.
{"formula": "MgIn", "space_group": "I4_1/amd", "property": "optical response and colour of a metal", "method": {"name": "r²SCAN", "program": "dft", "known_error": "In our tests on 21 metals, its reflectance near 633 nm missed the measured one by 4 percentage points in the median, but by 19 to 28 in copper, TiN and AuAl₂, and in an earlier test by 38 in VN."}, "notes": ["The spectrum is that of independent particles, without local fields or spin–orbit coupling. The free electrons' damping isn't calculated, but taken as 0.1 eV. The transitions between bands are smeared by 0.1 eV, and their lifetimes, which would smooth peaks and dips, are left out.", "A reflectance is a flat surface's at normal incidence, and the colour is that of its mirror reflection in daylight. They and ε are means over polarisations. The film is free-standing and has that mean ε, and the sunlight is AM1.5G. The sphere is far smaller than the wavelength, and a value for a range is a mean over photon energy.", "The lowest plasmon is taken as the first energy at which ε₁ rises through zero with an ε₂ under 2, or under 5 if that zero is sharp. The strongest peak of energy loss can lie far higher. Over 8 eV ε₁ often grazes zero, so the plasmon can be many eV wide, and another zero could have counted. Its energy hasn't been tested against measurement."], "caution": "The crystal's structure or ground state is in some doubt; see the notes after the results.", "structure": {"origin_choice": 2, "cell": {"a": 4.43, "c": 9.372}, "sites": [["Mg", "4a", 0, 0.75, 0.125], ["In", "4b", 0, 0.25, 0.375]], "relaxed_in": "r²SCAN", "starting_structure": "a calculated one from the Alexandria database"}, "values": {"unscreened_plasma_energy_of_free_electrons_eV": 8.37, "least_unscreened_plasma_energy_over_polarisations_eV": 8.04, "polarisation_of_plasmon_and_onset": "along c", "lowest_plasmon_eV": 11.34, "interband_onset_eV": null, "reflectance_percent": {"450 nm": 87, "550 nm": 86, "633 nm": 85, "650 nm": 84}, "permittivity_at_633_nm": {"ε1": -39, "ε2": 27}, "interband_ε2": {"0.5 eV": 68, "0.75 eV": 86, "1 eV": 51, "1.25 eV": 41, "1.5 eV": 28, "2 eV": 24, "3 eV": 5.5, "5 eV": 1.0}, "plasmonic_quality_−ε1/ε2_at_633_nm": 1.4, "colour_CIELAB": {"L*": 94, "a*": 0, "b*": -1, "C*": 1}, "sunlight_absorbed_by_an_opaque_piece_percent": 15, "daylight_through_a_10_nm_film_percent": 13, "width_of_hyperbolic_range_eV": 0.0, "absorption_of_a_small_sphere_in_water_um2_per_um3": {"400 to 700 nm": 4.8, "700 to 1350 nm": 2.0}, "mean_interband_ε2_from_800_to_2500_nm": 56}, "ground_state": {"method": "r²SCAN", "program": "dft", "energy_above_hull_meV_per_atom": 21, "magnetic_order": "none"}, "notes_on_the_results": {"notes": ["The free electrons' plasma energy is 8.37 eV (8.0 across c and 9.0 along c). The plasmon is given for light polarised along c, where the crystal conducts best. With the transitions between bands, the lowest plasmon lies at 11.34 eV, where that polarisation's ε₁ rises through zero and ε₂, with the free electrons' part, is 0.08.", "Up to 8 eV, the mean ε₂ of the transitions between bands has a local peak of 92 at 0.7 eV. For light polarised along c, the ε₂ of the transitions between bands is already over 1 at 0.3 eV, the lowest energy that is looked at, so no onset is given. But it falls under 1 higher up. Counting only energies below 5 eV, it stays there longest from 4.41 eV, and that stretch lasts up to 20 eV, as far as is looked. A clear window, in which it stays under 1 just above the plasmon, is looked for only where the plasmon lies under 5 eV.", "At 633 nm, depending on the polarisation, it reflects 83% across c and 90% along c, a contrast of 7 points.", "Between 0.5 and 5 eV, a small sphere of it in water absorbs with its most prominent peak at 1.58 eV, where its cross-section for each volume is 3.4 μm² per μm³ and ε is −14 + 34i for the polarisation that absorbs most. By 5 eV that cross-section has risen further, to 97. The sphere's plasmon needs ε₁ near −3.5 and a small ε₂.", "The remaining notes are on the crystal's structure and ground state.", "The crystal lies 21 meV per atom above another structure of this formula, a measured one (COD 1538230) in space group P4/mmm."]}, "run_times": {"this_property": ["r²SCAN single point with independent-particle optics (4 atoms, 600 k-points, 52 bands, k·p interpolation between the k-points): 50 s on 4 vCPUs (Intel Xeon)."]}}